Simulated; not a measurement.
{"formula": "Ni2TiAl", "space_group": "Fm-3m", "property": "relaxed structure and ground state", "method": {"name": "r²SCAN", "program": "dft", "in_general": "The crystal is relaxed with density functional theory in a plane-wave PAW code, using r²SCAN, a meta-GGA functional, with spin. DFT starts from a learned potential's guess (PET-MAD or PET-OMat) where that lies near the starting structure, and from the starting structure too where the guess goes far. A few collinear magnetic orders are tried wherever a moment survives, and the relaxation keeps the starting symmetry unless such an order lowers it. All this is at 0 K, for perfectly ordered crystals, without zero-point energy, spin–orbit coupling, a Hubbard U or long-range dispersion forces."}, "structure": {"cell": {"a": 5.847}, "sites": [["Ni", "8c", 0.25, 0.25, 0.25], ["Ti", "4a", 0, 0, 0], ["Al", "4b", 0.5, 0.5, 0.5]], "relaxed_in": "r²SCAN", "starting_structure": "a calculated one from the Materials Project", "before_relaxation": {"space_group": "Fm-3m", "cell": {"a": 5.845}, "sites": [["Ni", "8c", 0.25, 0.25, 0.25], ["Ti", "4a", 0, 0, 0], ["Al", "4b", 0.5, 0.5, 0.5]]}}, "values": {"volume_Å3_per_atom": 12.49, "density_g_per_cm3": 6.39, "formation_energy_eV_per_atom": -0.636, "cohesive_energy_eV_per_atom": 5.03, "band_gap_eV": 0.0, "magnetic_order": "none"}, "notes_on_the_results": {"notes": ["Relaxed Ni₂TiAl: space group Fm-3m, 4 atoms in the primitive cell, 12.49 Å³ per atom, 6.39 g/cm³", "Neighbours: Ni has 4 Al at 2.53 Å, 4 Ti at 2.53 Å and 6 Ni at 2.92 Å. Ti has 8 Ni at 2.53 Å and 6 Al at 2.92 Å. Al has 8 Ni at 2.53 Å and 6 Ti at 2.92 Å.", "Formation energy: −0.636 eV per atom, from ferromagnetic fcc Ni (space group Fm-3m), ω-Ti (space group P6/mmm, lower in r²SCAN than its usual form) and fcc Al (space group Fm-3m).", "Cohesive energy: 5.03 eV per atom, from free atoms. The elements' own are Ni 4.65, Ti 4.68, Al 3.59. The calculated values leave out spin–orbit coupling, which lowers the cohesive energy of this crystal by 0.05 eV per atom, to 4.98. That estimate has only the changes in the elements' own cohesive energies.", "Magnetism: no moments. No lower state came from starting with parallel or opposed spins. The first, coarse run had moments, which died in the relaxation.", "Band gap (r²SCAN): none, so it is a metal. The density of states at the Fermi level, averaged over about 0.1 eV, is 0.83 per eV per atom."]}, "run_times": {"this_calculation": ["r²SCAN single point, 17 runs: from 3 s (4 atoms, 9×9×9 k-mesh, spin-polarised, light settings) to 22 s (8 atoms, 2,048 k-points, spin-polarised) on 4 vCPUs, summing to 2.4 min.", "r²SCAN single point (8 atoms, 432 k-points, spin-polarised, light settings): 8 s on 16 vCPUs (Intel Xeon).", "r²SCAN relaxation, 3 runs (4 atoms, 5 steps): from 10 s (9×9×9 k-mesh, spin-polarised) to 12 s (16×16×16 k-mesh) on 4 vCPUs (Intel Xeon), summing to 34 s.", "r²SCAN single point with band energies (4 atoms, 1,024 k-points, bands at 145 k-points): 6 s on 4 vCPUs (Intel Xeon 6975P-C).", "Together these used 14 vCPU-minutes."]}}